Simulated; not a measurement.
{"formula": "LiMoO2(PO4)", "space_group": "Pbcn", "property": "Bader charges", "method": {"name": "r²SCAN, with Bader's analysis of the density", "program": "our DFT code", "known_error": "In our tests on over 100 crystals, our DFT code's and VASP's mean charges of an element differed by 0.01 e in the median, and by about 0.3 e at most, in perchlorates, where our DFT code's match a calculation with all the electrons."}, "notes": ["Sites are numbered by element in the order of the structure's list, and are given only where an element's atoms differ by 0.05 e or more.", "A Bader charge is not an oxidation state: in a salt it's usually smaller, and in an alloy it also counts how the atoms share the space.", "Our own script averages the atoms' charges, and gives any maximum of the density on a bond between two like atoms of a non-metal or metalloid to those atoms.", "The remaining notes are on the crystal's structure and ground state.", "The gap in r²SCAN is typically 20 to 30% too narrow, by our tests."], "structure": {"cell": {"a": 12.244, "b": 8.873, "c": 8.836}, "sites": [["Li", "8d", 0.1697, 0.1182, 0.1682], ["Mo", "8d", 0.1215, 0.2489, 0.5302], ["P", "8d", 0.1429, 0.3679, 0.9046], ["O", "8d", 0.0238, 0.3103, 0.9166], ["O", "8d", 0.1007, 0.1956, 0.3475], ["O", "8d", 0.1201, 0.0795, 0.622], ["O", "8d", 0.1507, 0.4737, 0.4645], ["O", "8d", 0.18, 0.357, 0.7405], ["O", "8d", 0.2111, 0.2587, 0.0052]], "relaxed_in": "r²SCAN", "starting_structure": "a measured one from the Crystallography Open Database"}, "values": {"mean_charges_e": {"Li": 0.91, "Mo": 2.89, "P": 3.91, "O": -1.28}, "charges_of_unlike_sites_e": {"O1": -1.41, "O2": -0.88, "O3": -0.9, "O4": -1.5, "O5": -1.53, "O6": -1.48}, "mean_basin_volumes_Å3": {"Li": 3.2, "Mo": 8.9, "P": 2.8, "O": 16.7}}, "ground_state": {"method": "r²SCAN", "program": "our DFT code", "energy_above_hull_meV_per_atom": 0, "magnetic_order": "none"}, "notes_on_the_results": {"notes": ["The basins leave out 4% of the cell, where the density is under 0.001 electrons per bohr³."]}, "run_times": {"this_property": ["Our DFT code, r²SCAN single point with Bader charges (72 atoms, 36 k-points): 70 s on 16 vCPUs (Intel Xeon)."]}}